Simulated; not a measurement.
{"formula": "CsBC3BrF9", "space_group": "P2_13", "property": "band gap under pressure", "method": {"name": "r²SCAN, from cells of slightly less and more volume with the shape and atoms relaxed, at 0 K", "program": "dft", "known_error": "In our tests of r²SCAN on nine mostly stiff crystals without moments, the gap's dE/d ln V was on average 1.0 eV from the measured one and its dE/dP 7 meV per GPa, though a soft crystal's error per GPa can be many times that."}, "notes": ["The remaining notes are on the crystal's structure and ground state.", "The gap of a halide in r²SCAN is typically 25 to 35% too narrow, by our tests."], "caution": "Some of these results are doubtful; see the notes after them.", "structure": {"cell": {"a": 9.842}, "sites": [["Cs", "4a", 0.048, 0.048, 0.048], ["B", "4a", 0.5096, 0.5096, 0.5096], ["C", "12b", 0.0129, 0.9278, 0.6433], ["Br", "4a", 0.6297, 0.6297, 0.6297], ["F", "12b", 0.0094, 0.7361, 0.9507], ["F", "12b", 0.051, 0.3054, 0.8472], ["F", "12b", 0.0933, 0.193, 0.3599]], "relaxed_in": "r²SCAN", "starting_structure": "a measured one from the Crystallography Open Database"}, "values": {"gap_slope_with_pressure_meV_per_GPa": 72.5, "gap_slope_with_log_volume_eV": -0.61, "least_direct_gap_slope_with_log_volume_eV": -0.67, "hydrostatic_bulk_modulus_GPa": 8.4}, "ground_state": {"method": "r²SCAN", "program": "dft", "energy_above_hull_meV_per_atom": 368, "band_gap_eV": 6.69, "magnetic_order": "none"}, "notes_on_the_results": {"notes": ["With 2% less and more volume (steps of 0.02 in ln V), and the shape and atoms relaxed, the pressure changes by +0.18 and −0.15 GPa, which is a bulk modulus of 8.4 GPa.", "The r²SCAN gap changes by +12 meV when squeezed and by −12 meV when stretched, so dE/d ln V is −0.61 eV and dE/dP is 72.5 meV per GPa.", "The least direct gap changes by +14 meV when squeezed and by −13 meV when stretched, so its dE/d ln V is −0.67 eV and its dE/dP is 80.6 meV per GPa.", "A slope of under 1 eV in the volume is within the method's error, so even its sign is unsure."]}, "run_times": {"this_property": ["r²SCAN relaxation in a fixed cell, 3 runs (60 atoms, 54 k-points): from 51 s (5 steps) to 99 s (8 steps) on 16 vCPUs (AMD EPYC), summing to 4.0 min.", "r²SCAN single point with band energies, 3 runs (60 atoms, 3×3×3 k-mesh): from 34 s (bands at 24 k-points) to 43 s (bands at 25 k-points) on 16 vCPUs (AMD EPYC), summing to 1.9 min.", "Together these used 96 vCPU-minutes."]}}